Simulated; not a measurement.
{"formula": "Si2ON2", "space_group": "Cmc2_1", "property": "point defect", "of": {"defect": "As on Si's site"}, "method": {"name": "r²SCAN supercell at one k-point, searched from several starting structures in PBEsol, corrected for its size, and set against HSE06's band edges, with the energies of the states that are stable or nearly so from a larger supercell of 160 atoms", "program": "VASP 6.6.1, with our DFT code for the band edges and the permittivity, and pydefect 0.10.1 for the correction", "known_error": "Twenty donors' levels were 0.15 eV from measured ones on average, but the seven deeper than 0.1 eV were 0.4 off and the worst 1.4; formation energies were 0.5 eV off for Schottky and Frenkel pairs, nearly all in halides, and a like calculation of neutral oxygen vacancies was 0.8 eV off; those tests had no larger supercell."}, "notes": ["Charges from +1 to −3 were calculated, in a supercell of 80 atoms whose images lie 10.5 Å apart. There, at one mean-value k-point, away from Γ, VASP relaxed 27 defect structures with PBEsol, and then, with r²SCAN, the best at each charge that the defect held. A relaxation stops, often at its first step in the second functional, once it is predicted to gain under 4 meV more in the first or 8 meV in the second, and that gain is counted. One that runs out of steps may have up to 50 meV left. The size correction (after Kumagai and Oba) uses a static permittivity of 5.3 to 6.4 by axis.", "The remaining notes are on the crystal's structure and ground state.", "The gap in r²SCAN is typically 20 to 30% too narrow, by our tests."], "caution": "Some of these results are doubtful; see the notes after them.", "values": {"host_band_gap_eV": 6.61, "stable_charges": [1, -1, -3], "further_charges_may_be_stable": true, "transition_levels": [{"charges": "+1/-1", "above_valence_band_eV": 3.62, "below_conduction_band_eV": 2.99}, {"charges": "-1/-3", "above_valence_band_eV": 5.63, "below_conduction_band_eV": 0.98}], "formation_energy_with_fermi_level_at_valence_band_top_eV": {"+1": 1.1, "0": 4.8, "-1": 8.33, "-2": 14.24, "-3": 19.59}, "formation_energy_with_fermi_level_in_mid_gap_eV": 4.4, "growth_for_these_energies": {"favours_the_defect": "most", "chemical_potentials_from_elements_at_0_K_eV": {"As": 0.0, "Si": -1.71}, "in_equilibrium_with": ["elemental As", "N₂ gas at 1000 K and 1 bar", "solid SiO₂ from the Materials Project"]}, "capture_of_a_carrier": {"charge_before": -1, "captures": "hole", "zero_phonon_line_eV": 3.53, "relaxation_energy_eV": 1.28, "mean_phonon_energy_meV": 72, "huang_rhys_factor": 17.8, "classical_barrier_to_nonradiative_capture_eV": 0.99, "emission_peak_if_radiative_eV": 2.25, "emission_width_at_300_K_eV": 0.76}}, "structure": {"cell": {"a": 8.885, "b": 5.501, "c": 4.856}, "sites": [["Si", "8b", 0.1768, 0.1506, 0], ["O", "4a", 0, 0.2108, 0.0513], ["N", "8b", 0.2183, 0.1241, 0.6552]], "relaxed_in": "r²SCAN", "starting_structure": "a measured one from the Crystallography Open Database"}, "ground_state": {"method": "r²SCAN", "program": "our DFT code", "energy_above_hull_meV_per_atom": 0, "magnetic_order": "none"}, "notes_on_the_results": {"notes": ["Aligned by the mean electrostatic potential, HSE06's valence-band top lies 0.71 eV below r²SCAN's, and its conduction-band bottom 0.27 eV above r²SCAN's, whose gap is 5.63 eV with the supercell's settings. Unless it is said below, a deep level stays put while those edges move, so its depth changes by that edge's shift.", "With r²SCAN, VASP also relaxed the states that are stable or nearly so in a larger supercell, of 160 atoms whose images lie 13.2 Å apart, and corrected them likewise. That changed their energies by −0.02 eV at +1, +0.06 eV at 0, +0.17 eV at −1, −0.04 eV at −2 and −0.15 eV at −3. The results include those changes, while the structures, the relaxation that follows a capture and any other state's energy are the first cell's. Counting from the valence-band top, the first cell alone gave (+1/−1) at 3.52 eV; (−1/−3) at 5.79 eV. A still larger cell might move (−1/−3) by up to as much again, either way.", "The level (+1/−1) takes more than one electron at once, but there the charge 0 lies 0.09 eV higher, so near that a negative U isn't shown. The level (−1/−3) takes more than one electron at once (negative U), and there the charge −2 lies 0.28 eV higher.", "At a charge of +1, it has 1 O at 1.72 Å and 3 N at 1.77 Å, where Si had 1 O at 1.62 Å and 3 N at 1.72 Å. At a charge of −1, it has 3 N at 1.90 to 2.08 Å and 1 O at 2.00 Å, where Si had 1 O at 1.62 Å and 3 N at 1.72 Å, and lies 0.4 Å off the site, and one O atom has moved 0.9 Å away from the defect's site. At a charge of −3, it has 2 N at 1.95 to 2.02 Å, 1 O at 2.27 Å and 1 Si at 2.35 Å, where Si had 1 O at 1.62 Å and 3 N at 1.72 Å (of which 1 N is now 2.67 Å away), and lies 0.6 Å off the site, and one O atom has moved 1.5 Å away from the defect's site.", "At a charge of −1 the defect can capture a hole from the valence-band top, which frees 3.53 eV. The atoms then move, by 2.7 amu^½ Å in mass-weighted distance, and give 1.28 eV to phonons, so the emission peaks at 2.25 eV. Of that relaxation, 0.28 eV is the correction for the cell's size, mostly for the ions' polarisation beyond it. The motion and its forces are only those within the cell. By the forces that set off that motion, the phonons' mean energy is 72 meV, and so the Huang–Rhys factor is 18. That makes the band 0.71 eV wide at half its height in the cold, and 0.76 eV at 300 K. The two states' parabolas cross 0.99 eV up, which is the classical barrier to capture without light. Any error in HSE06's gap passes into these energies. This capture is at the level (0/−1), 3.53 eV above the valence-band top and 3.08 eV below the conduction-band bottom. That isn't among the levels above, since the state at a charge of 0 misses being stable by 0.09 eV where it comes nearest. In that state, with one unpaired electron and 86% of the atoms' spin on one As, one O and one N, it has 3 N at 1.84 to 1.92 Å and 1 O at 1.87 Å, where Si had 1 O at 1.62 Å and 3 N at 1.72 Å. Stiff modes rule the phonons' mean energy, so the Huang–Rhys factor is a lower bound. The hole is taken from its band's edge, though by this method it first traps itself in this crystal, by 0.26 eV, which would lower the zero-phonon line by as much. In our tests in GaN, this method's emission peaks were 0.15 to 0.9 eV too low.", "N₂ and O₂ are taken as no richer than at 1000 K and 1 bar, and all else is at 0 K. With the Fermi level less than 0.08 eV below the conduction-band bottom its energy is below zero, so it would form until it had pushed the Fermi level back.", "The size correction reaches 2.5 eV in the first supercell, so the energy at a charge of −3 is less sure. Only the nearest neighbours are listed, so longer bonds may be left out. HSE06 often makes so wide a gap too narrow, by a few tenths of an eV or, in the widest, by over 2 eV, so levels may lie further from one edge or both than is given, and one just inside the true gap may be missed. The edges' error also passes into the formation energies of charged states, and of those with a shallow or localised carrier.", "The functionals r²SCAN, HSE06 and DD-RSH-CAM agree that this defect can turn positive (a donor level) or negative (an acceptor level), and that it is stable at a charge of +1, −1 and −3. A level counts here however deep it is, and needn't dope the crystal. Further charges may be stable in r²SCAN. Of the levels that can be compared, (+1/−1) differs most: r²SCAN, HSE06 and DD-RSH-CAM put it 55%, 55% and 61% of the way up their gaps, and differ by 6% of the gap. These results aren't independent: each hybrid starts from r²SCAN's structures and spins and tries no other charge, and r²SCAN takes HSE06's band edges.", "Across a series of dopants on Si's site in this crystal, r²SCAN, HSE06 and DD-RSH-CAM mostly agree on the trend of the levels that all three give as values. Among 9 dopants, 36 pairs of those levels have the same charges and lie at least 5% of the gap apart in some functional, and all three put 34 of these pairs in the same order. That leaves out any level that one of them doesn't settle, on which they may agree less. On whether a dopant can turn positive, negative, both or neither anywhere in the gap, they agree for 6 of the 7 whose stable charges all three give."]}, "run_times": {"this_property": ["Our DFT code, r²SCAN single point (10 atoms, 72 k-points): 4 s on 4 vCPUs (AMD EPYC).", "Our DFT code, HSE06 single point with band energies (10 atoms, 60 k-points, bands at 2 k-points): 28 s on 16 vCPUs (AMD EPYC).", "Our DFT code, r²SCAN single point with band energies (10 atoms, 180 k-points, bands at 4 k-points): 5 s on 4 vCPUs (AMD EPYC).", "Our DFT code, r²SCAN DFPT Γ-point phonons, permittivity and Born charges with their ground state (10 atoms, 72 k-points, further k-points of its own for the field's response): 14 s on 16 vCPUs (AMD EPYC).", "pydefect, finite-size charge corrections, 33 runs: 2 to 3 s each on 4 vCPUs, summing to 67 s.", "Its runs, timed or not, include those on the perfect crystal, and any on an element, but not those behind its hull of competing phases."]}}